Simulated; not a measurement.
{"formula": "NiTiWO6", "space_group": "P-31c", "property": "orbital make-up of the electronic states", "method": {"name": "r²SCAN+U (U = 2.4 eV on Ni, 1.4 eV on Ti and 3 eV on W), with Löwdin's projections of the states", "program": "our DFT code", "known_error": "In our tests on eleven compounds of Cr to Ni, VASP's U, which acts on other orbitals than our DFT code's, gave the d states 1 to 9 points more of the valence edge, in one made the lowest empty state another band's, and moved the d states' centre up by up to 0.4 eV and the anion's p down by up to 0.6 in the five where those were compared, while another choice of orbitals often changes a share by 10 to 60% of itself."}, "notes": ["Our DFT code projects the states on free atoms' orbitals, made orthogonal by Löwdin's method, and our own script averages over energy, so counts and shares are approximate.", "A shell's centre is the mean energy of the middle 80% of its filled states, over all its element's atoms, and its marks are the means around their 10% and 90% points. Its count includes its share of the bonds, so a formally empty shell has one too.", "What a shell has below the lowest energy that is counted, as in the 2s bands of N, O and F, is left out, so its count can be short.", "Energies are from the valence-band top, and states are counted down to −12 eV. A shell may have gaps between its marks, so its centre is a mean and needn't be a level. Weight in a distant band can pull a mark far out, and the centre too.", "The U lowers the filled states of the shell that it acts on and raises the empty ones, so these figures depend on its size.", "The shares of the highest filled and the lowest empty state are means over any states that are degenerate with them. Those within 0.3 eV can differ, since a flatter band nearby can outweigh that state.", "The rest of the states lies in shells that aren't named, such as most elements' outer s, or in no orbital, as between the atoms. Most metals' empty p shells aren't projected on, so their neighbours' counts and shares take in part of that weight.", "These states are calculated without spin–orbit coupling, which would split W 5d.", "The remaining notes are on the crystal's structure and ground state.", "In our tests on oxides of divalent Mn or Ni, the gap in r²SCAN with a U was mostly too narrow, by up to 1.8 eV.", "r²SCAN+U can choose the wrong magnetic order, or give one to a crystal that really has none."], "structure": {"cell": {"a": 5.035, "c": 8.81}, "sites": [["Ni", "2b", 0, 0, 0], ["Ti", "2c", "1/3", "2/3", 0.25], ["W", "2d", "2/3", "1/3", 0.25], ["O", "12i", 0.0061, 0.3534, 0.6326]], "relaxed_in": "r²SCAN+U (U = 2.4 eV on Ni, 1.4 eV on Ti and 3 eV on W)", "starting_structure": "a calculated one from the Alexandria database"}, "values": {"filled_shells": {"Ni 3d": {"electrons_per_atom": 8.1, "centre_eV": -2.48, "lower_mark_eV": -5.0, "upper_mark_eV": -0.9}, "Ti 3d": {"electrons_per_atom": 1.9, "centre_eV": -3.33, "lower_mark_eV": -5.3, "upper_mark_eV": -1.2}, "W 5d": {"electrons_per_atom": 2.9, "centre_eV": -4.44, "lower_mark_eV": -5.6, "upper_mark_eV": -2.0}, "O 2p": {"electrons_per_atom": 4.9, "centre_eV": -2.68, "lower_mark_eV": -5.2, "upper_mark_eV": -0.6}}, "shares_within_0.3_eV_of_the_valence_band_top_percent": {"O 2p": 85, "Ni 3d": 12, "Ti 3d": 1, "W 5d": 1, "the rest": 1}, "shares_within_0.3_eV_of_the_conduction_band_bottom_percent": {"Ti 3d": 35, "W 5d": 30, "O 2p": 17, "Ni 3d": 14, "the rest": 4}, "shares_of_the_highest_filled_state_percent": {"O 2p": 83, "Ni 3d": 16, "the rest": 1}, "shares_of_the_lowest_empty_state_percent": {"Ti 3d": 35, "W 5d": 31, "Ni 3d": 20, "O 2p": 12, "the rest": 2}}, "ground_state": {"method": "r²SCAN+U", "program": "our DFT code", "energy_above_hull_meV_per_atom": 91, "magnetic_order": "antiferromagnetic"}, "run_times": {"this_property": ["Our DFT code, r²SCAN+U single point with density of states (18 atoms, 108 k-points, 1,183-point k-mesh for the density of states, spin-polarised): 54 s on 16 vCPUs (AMD EPYC)."]}}